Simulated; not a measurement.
{"formula": "Ba5Cr3O12F", "space_group": "P6_3", "property": "electronic permittivity and Born charges", "method": {"name": "HSE06 perturbation theory, with the ions held, on the structure from r²SCAN+U (U = 1 eV on Cr), in its magnetic order", "program": "dft", "known_error": "In our tests of HSE06 on 15 magnetic insulators, beside four in which it gave no value or didn't finish, the electronic permittivity was typically 6% from the measured one, and no crystal's mean error was much over 10%, except in two compounds of Eu, whose values were 20 and 51% too high."}, "notes": ["The indices and the reflectance, at normal incidence, hold well below the gap and above the vibrations, and the polarisability is by Clausius and Mossotti's relation. A single permittivity is a mean over directions, and the single index and the reflectance follow from the mean electronic permittivity. The principal indices are listed lowest first, and the birefringence is their spread.", "Tensors have x along a and y in the plane of a and b, and a Born tensor is that of the atom at its site's listed position, with a row for each direction of the field. An element's sites are numbered in the structure's order.", "The structure's stability wasn't tested in HSE06.", "The remaining notes are on the crystal's structure and ground state.", "r²SCAN+U can choose the wrong magnetic order, or give one to a crystal that really has none.", "With a U, an order of the d orbitals can distort a crystal far more than it really does."], "caution": "Some of these results are doubtful; see the notes after them.", "values": {"electronic_permittivity": 3.26, "refractive_index": 1.81, "principal_refractive_indices": [1.791, 1.813, 1.813], "birefringence": 0.022, "reflectance_below_the_gap": 0.082, "electronic_polarisability_Å3_per_formula_unit": 37.8, "electronic_permittivity_tensor": [[3.29, 0, 0], [0, 3.29, 0], [0, 0, 3.21]], "born_charges_e": [{"site": "Ba1", "mean": 2.73, "tensor": [[2.67, -0.18, 0], [0.18, 2.67, 0], [0, 0, 2.83]]}, {"site": "Ba2", "mean": 2.8, "tensor": [[2.68, -0.21, 0], [0.21, 2.68, 0], [0, 0, 3.05]]}, {"site": "Ba3", "mean": 2.83, "tensor": [[3.05, 0.21, 0.01], [0.01, 2.74, -0.04], [-0.01, -0.05, 2.71]]}, {"site": "Cr", "mean": 3.47, "tensor": [[4.02, 0.21, -0.25], [0.25, 3.32, -0.42], [-0.17, -0.39, 3.08]]}, {"site": "O1", "mean": -1.83, "tensor": [[-1.8, 0.32, 0.75], [0.25, -1.15, -0.39], [0.72, -0.52, -2.54]]}, {"site": "O2", "mean": -1.85, "tensor": [[-1.74, 0.24, -0.64], [0.21, -1.18, 0.57], [-0.67, 0.57, -2.62]]}, {"site": "O3", "mean": -1.86, "tensor": [[-1.43, 0.01, 0.09], [0.05, -3.09, 0.11], [0.03, 0.22, -1.05]]}, {"site": "O4", "mean": -2.14, "tensor": [[-3.43, -0.88, -0.07], [-0.86, -1.67, -0.14], [-0.1, -0.15, -1.31]]}, {"site": "F", "mean": -1.44, "tensor": [[-1.82, 0.11, 0], [-0.11, -1.82, 0], [0, 0, -0.67]]}]}, "structure": {"cell": {"a": 10.4, "c": 7.867}, "sites": [["Ba", "2b", "1/3", "2/3", 0], ["Ba", "2b", "1/3", "2/3", 0.5002], ["Ba", "6c", 0.0153, 0.2554, 0.253], ["Cr", "6c", 0.0334, 0.4018, 0.7539], ["O", "6c", 0.085, 0.34, 0.5815], ["O", "6c", 0.0969, 0.3564, 0.929], ["O", "6c", 0.1259, 0.5907, 0.7496], ["O", "6c", 0.1547, 0.6758, 0.2527], ["F", "2a", 0, 0, 0.2779]], "relaxed_in": "r²SCAN+U (U = 1 eV on Cr)", "starting_structure": "a calculated one from the Materials Project"}, "ground_state": {"method": "r²SCAN+U", "program": "dft", "energy_above_hull_meV_per_atom": 0, "magnetic_order": "ferromagnetic", "kind_of_order_is_decided_in_this_method": false}, "notes_on_the_results": {"notes": ["Where the gap without exact exchange is narrow or closed, as it is here, HSE06's electronic permittivity can be far off.", "The remaining notes are on the crystal's structure and ground state.", "The crystal's relaxation began in space group P6_3/m with 42 atoms in the primitive cell, and didn't keep that symmetry.", "The magnetic order is undecided, since the lowest states are too close to rank with confidence.", "In our tests on oxides of tetravalent or pentavalent Cr, so narrow a gap in r²SCAN with a U was typically a quarter of HSE06's. So it may be several times too narrow, though the only one that we could set against measurement was too wide."]}, "run_times": {"this_property": ["HSE06 single point (42 atoms, 3×3×3 k-mesh, spin-polarised): 52 min on 16 vCPUs (Intel Xeon).", "HSE06 DFPT permittivity and Born charges with their ground state (42 atoms, 3×3×3 k-mesh, further k-points of its own for the field's response, spin-polarised): 18 min on 32 vCPUs (AMD EPYC).", "Together these used 23 vCPU-hours."]}}